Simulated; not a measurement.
{"formula": "La8Ir3Pt2", "space_group": "P-1", "property": "Mössbauer parameters", "of": {"nucleus": "193Ir"}, "method": {"name": "r²SCAN", "program": "dft", "known_error": "These runs use's own PAW data, which differ from the ground state's."}, "notes": ["Spin–orbit coupling is left out, which can move the gradients at and beside Ir and Pt. In our tests it moved some heavy elements' by next to nothing, and Bi's in Bi₂Se₃ by over half."], "values": {"sites": {"Ir1": {"isomer_shift_mm_per_s": 3.7, "quadrupole_splitting_mm_per_s": -3.43, "Vzz_1e21_V_per_m2": -20.2, "asymmetry": 0.79, "Vzz_axis": "towards a neighbouring La"}, "Ir2": {"isomer_shift_mm_per_s": 2.96, "quadrupole_splitting_mm_per_s": -3.41, "Vzz_1e21_V_per_m2": -21.3, "asymmetry": 0.48, "Vzz_axis": "at 81° to its shortest bond (to La)"}}, "mean_isomer_shift_mm_per_s": 3.2}, "structure": {"cell": {"a": 7.373, "b": 7.676, "c": 8.241, "alpha": 104.26, "beta": 114.46, "gamma": 96.55}, "sites": [["La", "2i", 0.1791, 0.4052, 0.7034], ["La", "2i", 0.2317, 0.9266, 0.799], ["La", "2i", 0.3028, 0.3715, 0.2038], ["La", "2i", 0.3034, 0.8757, 0.2546], ["Ir", "1a", 0, 0, 0], ["Ir", "2i", 0.477, 0.7046, 0.0355], ["Pt", "2i", 0.2899, 0.666, 0.5103]], "relaxed_in": "r²SCAN", "starting_structure": "a calculated one from the Alexandria database"}, "ground_state": {"method": "r²SCAN", "program": "dft", "energy_above_hull_meV_per_atom": 45, "magnetic_order": "none"}, "notes_on_the_results": {"notes": ["The parameters are for atoms at rest. Velocities are for the γ ray of 73 keV. The splitting has the sign of eQVzz, for the ground level's tabulated quadrupole moment Q of +751 mb (Stone, IAEA, INDC(NDS)-0833, 2021). A site's number counts its element's sites in the structure's order.", "By Löwdin's projections in the DFT code, Ir1's d orbitals hold 8.10 electrons, and dxy + dx²−y² − (dxz + dyz)/2 − dz² is −0.03, with z along the axis of Vzz; Ir2's d orbitals hold 8.09 electrons, and dxy + dx²−y² − (dxz + dyz)/2 − dz² is +0.01, with z along the axis of Vzz. These counts move charge from anions to cations, so they compare only between sites with like neighbours, and to about 0.03 electron. A positive imbalance makes Vzz more positive, but uneven p orbitals, which aren't counted, often outweigh it.", "The isomer shift is against Ir metal, from the density at the nucleus by a straight line that is fitted to the measured shifts of 7 sites. So few sites make the known error itself unsure, and five of them are complex ions, which we calculated in salts of our own choice."]}, "run_times": {"this_property": ["r²SCAN single point with electric field gradients (13 atoms, 567 k-points): 3.6 min on 16 vCPUs (Intel Xeon).", "r²SCAN single point with electric field gradients on a coarser k-mesh as a check (13 atoms, 280 k-points): 53 s on 16 vCPUs (Intel Xeon).", "r²SCAN single point (13 atoms, 280 k-points): 57 s on 16 vCPUs (AMD EPYC).", "Together these used 87 vCPU-minutes."]}}